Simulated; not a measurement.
{"formula": "Zr5Al3", "space_group": "I4/mcm", "property": "magnetic moments under pressure", "method": {"name": "r²SCAN, from cells of slightly less and more volume with the shape and atoms relaxed, at 0 K", "program": "dft", "known_error": "In our tests of r²SCAN on three strongly magnetic metals, the net moment's fall with pressure was within 12% of the measured one in two of them, but three times too small in YFe₂, and in 29 crystals whose d ln m/d ln V was 1 or more, another meta-GGA found no magnetic order in half, and typically differed by a factor of two in the rest."}, "notes": ["The remaining notes are on the crystal's structure and ground state.", "r²SCAN can give a metal moments that are too large, or that the real one lacks, and can choose the wrong order."], "caution": "The crystal's structure or ground state is in some doubt; see the notes after the results.", "values": {"log_moment_slope_with_log_volume": 1.0, "hydrostatic_bulk_modulus_GPa": 107}, "structure": {"cell": {"a": 11.117, "c": 5.369}, "sites": [["Zr", "4b", 0, 0.5, 0.25], ["Zr", "16k", 0.0783, 0.2193, 0], ["Al", "4a", 0, 0, 0.25], ["Al", "8h", 0.1636, 0.6636, 0]], "relaxed_in": "r²SCAN", "starting_structure": "a calculated one from the Materials Project"}, "ground_state": {"method": "r²SCAN", "program": "dft", "energy_above_hull_meV_per_atom": 23, "magnetic_order": "ferromagnetic", "kind_of_order_is_decided_in_this_method": false}, "notes_on_the_results": {"notes": ["With 2% less and more volume (steps of 0.02 in ln V), and the shape and atoms relaxed, in the same magnetic order, the pressure changes by +2.21 and −2.06 GPa, which is a bulk modulus of 107 GPa. Each 1% of volume changes a by 0.31% and c by 0.37%.", "The integral of the spin density's size, which is 0.35 μB per atom, changes by −2.02% when squeezed and by +1.98% when stretched, so d ln m/d ln V is 1.00. The net moment changes by −0.034 and +0.038 μB per formula unit.", "The remaining notes are on the crystal's structure and ground state.", "Learned potentials relaxed some other structures of this formula and put them higher, and DFT didn't calculate them, so one may still be lower.", "The magnetic order is undecided, since the lowest states are too close to rank with confidence."]}, "run_times": {"this_property": ["r²SCAN relaxation in a fixed cell, 5 runs (16 atoms, 320 k-points, spin-polarised): from 22 s (1 step) to 38 s (3 steps) on 16 vCPUs (AMD EPYC), summing to 2.6 min."]}}